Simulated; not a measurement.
{"formula": "In2GaI5", "space_group": "Cm", "property": "relaxed structure and formation energy", "method": {"name": "r²SCAN+rVV10", "program": "our DFT code"}, "notes": ["The values with spin–orbit coupling rest on a further run, with no atom moved. All the others leave it out. In our tests on six compounds, our DFT code and VASP differed by 0.01 eV per atom on average in the coupling's effect on the formation energy.", "The hull is built from a list of measured and predicted phases of these elements, in the same method. Most of those were relaxed by a learned potential and then loosely by DFT, which in a few left the potential's cell as it was.", "A label such as I1 counts that element's sites, in the structure's order.", "The formation energy is relative to fcc In, α-Ga and solid I₂.", "Our list of phases has no other structure of this formula, so none was compared.", "The gap of a halide in r²SCAN+rVV10 is typically 25 to 35% too narrow, by our tests."], "caution": "Some of these results are doubtful; see the notes after them.", "structure": {"cell": {"a": 9.624, "b": 11.325, "c": 8.072, "beta": 125.99}, "sites": [["In", "4b", 0, 0.1881, 0], ["Ga", "2a", 0.1544, 0, 0.6776], ["I", "2a", 0.3539, 0, 0.0745], ["I", "2a", 0.7631, 0, 0.0062], ["I", "2a", 0.8499, 0, 0.5806], ["I", "4b", 0.1987, 0.1868, 0.5387]], "relaxed_in": "r²SCAN+rVV10", "before_relaxation": {"source": "a calculated one from the Alexandria database", "space_group": "Cm", "cell": {"a": 11.876, "b": 10.739, "c": 8.3, "beta": 124.58}, "sites": [["In", "4b", 0, 0.2069, 0], ["Ga", "2a", 0.1845, 0, 0.698], ["I", "2a", 0.3591, 0, 0.0763], ["I", "2a", 0.8244, 0, 0.0223], ["I", "2a", 0.9425, 0, 0.6286], ["I", "4b", 0.2186, 0.1977, 0.5526]]}}, "values": {"formation_energy_eV_per_atom": -0.474, "energy_above_hull_meV_per_atom": 85, "cohesive_energy_eV_per_atom": 2.42, "band_gap_eV": 1.92, "gap_is_direct": false, "least_direct_gap_eV": 2.17, "density_g_per_cm3": 4.36, "volume_Å3_per_atom": 44.49, "magnetic_order": "none", "formation_energy_with_spin_orbit_eV_per_atom": -0.459, "band_gap_with_spin_orbit_eV": 1.89, "least_direct_gap_with_spin_orbit_eV": 2.04, "dimensions_of_bonding": 3, "is_polar": true, "nearest_neighbours_Å": {"Ga–I": 2.54, "In–I": 3.14}, "neighbours": {"In": "5 I at 3.14 to 3.75 Å [1 more I at 3.98 Å]", "Ga": "4 I (2 at 2.54, 1 at 2.55 and 1 at 2.59 Å) [GaI₄ tetrahedron, angles 105 to 112°]", "I1": "1 Ga at 2.59 Å and 2 In at 3.75 Å", "I2": "2 In at 3.14 Å (85° apart)", "I3": "1 Ga at 2.55 Å and 2 In at 3.51 Å", "I4": "1 Ga at 2.54 Å and 2 In at 3.40 and 3.58 Å"}, "lowest_mixture_of_other_formulas": [{"formula": "InGaI3", "space_group": "P2_1/c", "share_of_atoms": 0.625, "formation_energy_eV_per_atom": -0.542, "structure_is_from": "OQMD"}, {"formula": "In2I3", "space_group": "P2_12_12_1", "share_of_atoms": 0.208, "formation_energy_eV_per_atom": -0.566, "structure_is_by_analogy": true}, {"formula": "InI3", "space_group": "C2/m", "share_of_atoms": 0.167, "formation_energy_eV_per_atom": -0.614, "structure_is_by_analogy": true}], "energy_above_that_mixture_meV_per_atom": 85}, "notes_on_the_results": {"notes": ["DFT reaches this structure both by itself and after a learned potential has taken the relaxation's first steps. No distortion of lower symmetry was looked for, except any that an order of spins or orbitals brings, so the crystal may be unstable against one.", "The crystal's relaxation moved far from the starting structure.", "Through its 5 I, In shares a face with 1 In, an edge with 1 Ga, and corners with 2 In (In–I–In 146°) and 2 Ga. Through its 4 I, Ga shares edges with 2 In, and corners with 4 In.", "No moments survive from a start with parallel spins.", "The band gap is indirect, from the zone-boundary point k = (1, 0, −0.5) to Γ. The least direct gap lies at a point near k = (0.08, 1, −0.17). Here k is in the reciprocal axes of the conventional cell."], "on_the_method": {"known_error": "On compounds with a large volume per atom in our tests, it missed measured formation enthalpies by 0.06 eV per atom and volumes by 1.7% on average. Its competing phases and elements may have used any of our builds. Put on one zero, their energies agreed within 0.13 meV per atom in nine of ten, but about one magnetic run in fifty ended in another state."}}, "run_times": {"relaxation_and_ground_state": ["The learned potential PET-MAD, first guess at the structure, which DFT may not use (8 atoms): 15 s on 4 vCPUs (AMD EPYC).", "Our DFT code, r²SCAN+rVV10 single point, 3 runs (8 atoms): from 19 s (16 k-points) to 38 s (24 k-points, spin-polarised) on 4 vCPUs (Intel Xeon), summing to 94 s.", "Our DFT code, r²SCAN+rVV10 relaxation, 2 runs (8 atoms): 24 s (3×3×3 k-mesh, 10 steps) and 51 s (5×5×5 k-mesh, 8 steps) on 16 vCPUs (Intel Xeon).", "Our DFT code, r²SCAN+rVV10 relaxation, 3 runs (8 atoms): from 23 s (3×3×3 k-mesh, 2 steps) to 55 s (16 k-points, 8 steps) on 4 vCPUs (Intel Xeon), summing to 2.1 min.", "Our DFT code, r²SCAN+rVV10 single point with band energies (8 atoms, 3×3×3 k-mesh, bands at 73 k-points): 12 s on 16 vCPUs (Intel Xeon).", "Our DFT code, r²SCAN+rVV10 single point with band energies, 3 runs (8 atoms, 3×3×3 k-mesh): from 34 s (bands at 15 k-points) to 56 s (bands at 27 k-points) on 4 vCPUs (Intel Xeon), summing to 2.1 min.", "Our DFT code, r²SCAN+rVV10+SOC single point with band energies (8 atoms, 16 k-points, bands at 13 k-points): 11 s on 16 vCPUs (Intel Xeon).", "Together these used 51 vCPU-minutes."]}}